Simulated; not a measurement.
{"formula": "C19H17ClO2", "space_group": "P-1", "property": "relaxed structure and formation energy", "method": {"name": "r²SCAN+rVV10", "program": "dft", "known_error": "On molecular and organic crystals with hydrogen in our tests, none with a Hubbard U, it put 14 formation energies 0.1 eV per atom below their measured enthalpies, and made volumes 5% too small, on average. Its competing phases and elements may have used any of our builds. Put on one zero, their energies agreed within 0.13 meV per atom in nine of ten, but about one magnetic run in fifty ended in another state."}, "notes": ["The hull is built from a list of measured and predicted phases of these elements, in the same method. Most of those were relaxed by a learned potential and then loosely by DFT, which in a few left the potential's cell as it was.", "The formation energy leaves out zero-point energy, which matters with so much hydrogen.", "The cohesive energy is relative to free atoms, and not to free molecules.", "An organic compound can lie far above the hull and still keep, since its bonds change only over high barriers.", "The groups are judged by their atoms' distances, and leave out bonds to metals.", "A label such as C1 counts that element's sites, in the structure's order.", "The formation energy is relative to graphite, H₂ molecules, O₂ molecules and Cl₂ molecules.", "Our list of phases has no other structure of this formula, so none was compared.", "In a crystal of molecules, the gap in r²SCAN+rVV10 was typically 35 to 45% narrower than by G₀W₀ in our tests."], "values": {"formation_energy_eV_per_atom": -0.119, "energy_above_hull_meV_per_atom": 188, "cohesive_energy_eV_per_atom": 5.07, "band_gap_eV": 2.98, "gap_is_direct": false, "least_direct_gap_eV": 3.04, "density_g_per_cm3": 1.42, "volume_Å3_per_atom": 9.35, "magnetic_order": "none", "covalent_groups_of_non_metals_per_formula_unit": {"C19H17ClO2": 1}, "dimensions_of_bonding": 0, "is_polar": false, "nearest_neighbours_Å": {"C–H": 1.08, "C–O": 1.21, "C–C": 1.39, "C–Cl": 1.79}, "neighbours": {"C1, C2, C7, C8, C11, C15, C17 and C18": "1 H at 1.08 to 1.09 Å and 2 C at 1.39 to 1.40 Å (C–C–C 119 to 122°)", "C3": "1 O at 1.21 Å and 2 C at 1.53 Å", "C4": "3 H at 1.09 Å and 1 O at 1.43 Å", "C5, C13 and C16": "1 H at 1.09 to 1.10 Å and 3 C at 1.51 to 1.56 Å", "C6, C12 and C14": "3 C at 1.39 to 1.52 Å", "C9": "1 O at 1.36 Å and 2 C at 1.40 Å", "C10": "1 H at 1.09 Å, 2 C at 1.53 Å (C–C–C 105°) and 1 Cl at 1.79 Å", "C19": "2 H at 1.09 Å (105° apart) and 2 C at 1.51 and 1.52 Å (C–C–C 113°)", "H1, H2, H3, H4, H5, H6, H7, H8, H9, H10, H11, H12, H13, H14, H15, H16 and H17": "1 C at 1.08 to 1.10 Å", "O1": "1 C at 1.21 Å", "O2": "2 C at 1.36 and 1.43 Å (117° apart)", "Cl": "1 C at 1.79 Å"}, "lowest_mixture_of_other_formulas": [{"formula": "C", "share_of_atoms": 0.41}, {"formula": "CH4", "space_group": "I-43m", "share_of_atoms": 0.385, "formation_energy_eV_per_atom": -0.258, "structure_is_from": "the Materials Project"}, {"formula": "(H3O)Cl·2H2O", "space_group": "Cc", "share_of_atoms": 0.141, "formation_energy_eV_per_atom": -1.036, "structure_is_from": "the Materials Project"}, {"formula": "(H3O)Cl", "space_group": "R3m", "share_of_atoms": 0.064, "formation_energy_eV_per_atom": -0.969, "structure_is_from": "the Materials Project"}], "energy_above_that_mixture_meV_per_atom": 188}, "structure": {"cell": {"a": 6.59, "b": 10.469, "c": 10.794, "alpha": 101.64, "beta": 90.92, "gamma": 91.5}, "sites": [["C", "2i", 0.0119, 0.4984, 0.2244], ["C", "2i", 0.0121, 0.4236, 0.6568], ["C", "2i", 0.0739, 0.81, 0.9269], ["C", "2i", 0.0843, 0.2687, 0.4195], ["C", "2i", 0.1099, 0.6778, 0.9613], ["C", "2i", 0.1405, 0.5885, 0.8343], ["C", "2i", 0.1414, 0.8506, 0.2166], ["C", "2i", 0.1409, 0.9168, 0.3419], ["C", "2i", 0.1937, 0.4341, 0.5941], ["C", "2i", 0.2818, 0.8804, 0.9344], ["C", "2i", 0.2964, 0.9006, 0.4252], ["C", "2i", 0.2992, 0.7686, 0.1721], ["C", "2i", 0.3121, 0.6993, 0.036], ["C", "2i", 0.3235, 0.5978, 0.7711], ["C", "2i", 0.3482, 0.5204, 0.6522], ["C", "2i", 0.436, 0.779, 0.9539], ["C", "2i", 0.4529, 0.8172, 0.3824], ["C", "2i", 0.4544, 0.7525, 0.2567], ["C", "2i", 0.4946, 0.6883, 0.832], ["H", "2i", 0.0183, 0.3554, 0.9892], ["H", "2i", 0.0578, 0.6857, 0.5979], ["H", "2i", 0.0158, 0.8648, 0.1551], ["H", "2i", 0.0168, 0.9805, 0.3735], ["H", "2i", 0.0556, 0.1979, 0.4795], ["H", "2i", 0.1095, 0.6436, 0.3848], ["H", "2i", 0.1529, 0.5074, 0.176], ["H", "2i", 0.1463, 0.2203, 0.3301], ["H", "2i", 0.2797, 0.9597, 0.0178], ["H", "2i", 0.2963, 0.9512, 0.5232], ["H", "2i", 0.3857, 0.606, 0.0327], ["H", "2i", 0.3781, 0.3692, 0.1463], ["H", "2i", 0.4224, 0.3119, 0.7762], ["H", "2i", 0.4281, 0.1745, -0.004], ["H", "2i", 0.4276, 0.1983, 0.5525], ["H", "2i", 0.4466, 0.2551, 0.2349], ["H", "2i", 0.4898, 0.527, 0.6038], ["O", "2i", 0.085, 0.148, 0.1018], ["O", "2i", 0.2339, 0.3639, 0.4777], ["Cl", "2i", 0.3233, 0.9577, 0.8033]], "relaxed_in": "r²SCAN+rVV10", "before_relaxation": {"source": "a measured one from the Crystallography Open Database", "space_group": "P-1", "cell": {"a": 6.718, "b": 10.721, "c": 10.918, "alpha": 102.07, "beta": 90.48, "gamma": 91.36}, "sites": [["C", "2i", 0.0056, 0.4956, 0.2204], ["C", "2i", 0.0196, 0.4261, 0.6624], ["C", "2i", 0.0756, 0.8103, 0.9274], ["C", "2i", 0.092, 0.2738, 0.4241], ["C", "2i", 0.1112, 0.6814, 0.9615], ["C", "2i", 0.1422, 0.5911, 0.836], ["C", "2i", 0.1449, 0.8524, 0.2172], ["C", "2i", 0.1454, 0.916, 0.3419], ["C", "2i", 0.1966, 0.4362, 0.5994], ["C", "2i", 0.2794, 0.8794, 0.9348], ["C", "2i", 0.2953, 0.8976, 0.4226], ["C", "2i", 0.2972, 0.7705, 0.1708], ["C", "2i", 0.3097, 0.7026, 0.035], ["C", "2i", 0.3214, 0.5996, 0.7726], ["C", "2i", 0.3465, 0.522, 0.6551], ["C", "2i", 0.4307, 0.7799, 0.953], ["C", "2i", 0.4459, 0.8147, 0.3782], ["C", "2i", 0.4476, 0.7524, 0.2538], ["C", "2i", 0.4888, 0.6899, 0.8316], ["H", "2i", 0.0001, 0.3471, 0.9897], ["H", "2i", 0.0344, 0.6841, 0.5825], ["H", "2i", 0.0395, 0.865, 0.1628], ["H", "2i", 0.0416, 0.9727, 0.3717], ["H", "2i", 0.0734, 0.2085, 0.4741], ["H", "2i", 0.0824, 0.6333, 0.3742], ["H", "2i", 0.1269, 0.5014, 0.1776], ["H", "2i", 0.1364, 0.2336, 0.3401], ["H", "2i", 0.2823, 0.9481, 0.0124], ["H", "2i", 0.2954, 0.9412, 0.5078], ["H", "2i", 0.373, 0.6184, 0.0306], ["H", "2i", 0.397, 0.3608, 0.1509], ["H", "2i", 0.4475, 0.3035, 0.7756], ["H", "2i", 0.4485, 0.178, 0.0005], ["H", "2i", 0.4513, 0.1994, 0.5664], ["H", "2i", 0.4669, 0.2586, 0.229], ["H", "2i", 0.4677, 0.5275, 0.6121], ["O", "2i", 0.0797, 0.1492, 0.1008], ["O", "2i", 0.2385, 0.3661, 0.4831], ["Cl", "2i", 0.3196, 0.9537, 0.8052]]}}, "measured": ["Measured at 193 K: a = 6.718 Å, b = 10.721 Å, c = 10.918 Å, α = 102.07°, β = 90.48° and γ = 91.36° (Grant and West, Organic letters, 2007; COD 1505524). The relaxed volume is 5.2% smaller. In the measured cell, the relaxed fractional coordinates put every atom but H within 0.09 Å of its measured place, and every H within 0.23 Å. A measured place of H is often rough, above all where it was found with X-rays, which hardly see H and put it too near the atom that it is bonded to."], "notes_on_the_results": {"notes": ["DFT reaches this structure both by itself and after a learned potential has taken the relaxation's first steps. No distortion of lower symmetry was looked for, except any that an order of spins or orbitals brings, so the crystal may be unstable against one.", "Its volume ends 5% smaller than in the measured structure from which it began. The calculation leaves out thermal and zero-point expansion.", "The strongest bonds, judged by their lengths, form separate C₁₉H₁₇O₂Cl groups, and the shortest contact between those is H–H at 2.08 Å. Between atoms other than H it is C–O at 3.21 Å.", "No moments survive from a start with parallel spins.", "The band gap is indirect, from the zone-boundary point k = (0.5, 0, −0.5) to Γ. The least direct gap lies at the zone-boundary point k = (0, 0, 0.5). Here k is in the reciprocal axes of the conventional cell."]}, "run_times": {"relaxation_and_ground_state": ["The learned potential PET-MAD, first guess at the structure, which DFT may not use (78 atoms): 63 s on 4 vCPUs (AMD EPYC).", "r²SCAN+rVV10 single point, 2 runs (78 atoms, spin-polarised): 24 s (12 k-points) and 49 s (18 k-points) on 16 vCPUs (Intel Xeon).", "r²SCAN+rVV10 relaxation, 3 runs (78 atoms): from 19 s (54 k-points, 2 steps) to 2.1 min (12 k-points, 15 steps) on 16 vCPUs, summing to 3.1 min.", "r²SCAN+rVV10 single point with band energies, 3 runs (78 atoms, 18 k-points): from 23 s (bands at 15 k-points) to 36 s (bands at 51 k-points) on 16 vCPUs, summing to 87 s.", "Together these used 97 vCPU-minutes."]}}